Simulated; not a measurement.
{"material": "GaN with Zn on 16.7% of the cation sites and Si on 16.7% of the cation sites, as a (0001) film at +2% biaxial strain", "series": ["GaN with 8 X on cation sites and 8 Si on cation sites, in a cell of 48 formula units, as a film at +2% strain: the element X changes", "GaN with 8 Zn on cation sites and 8 X on cation sites, in a cell of 48 formula units, as a film at +2% strain: the element X changes", "GaN with n Zn on cation sites and n Si on cation sites, in a cell of 48 formula units, as a film at +2% strain: the number n changes", "GaN with 8 Zn on cation sites and 8 Si on cation sites, in a cell of 48 formula units, as a film: the strain changes"], "method": "Plane-wave PAW DFT in our DFT code, with static nuclei, in a neutral periodic cell of 48 formula units, Ga32Zn8Si8N48. Structures were searched with the learned potential PET-MAD, which also proposed the steps, and relaxed on r²SCAN+rVV10's forces at the k-point (¼, ¼, ¼). Values in r²SCAN, PBEsol and LDA are each relaxed again in that functional, on its own lattice, and HSE06's are single points on the r²SCAN+rVV10 structures. Energies, gaps and charges are taken on four k-points that include Γ, after a search for lower electronic states, which also tries spin in the main method, and in the others if the gap is narrow. A gap is between the last filled and the first empty level there, a defect's included. The smooth cutoff is centred at 570 eV, or 510 eV in HSE06. The film is a bulk cell with no surfaces, whose plane is held at this strain from the same composition's stress-free wurtzite phase (positive is tensile). Its height is free. The cations are in one fixed quasi-random arrangement. Coordinations are Hoppe's effective ones, with their weighted bond lengths. The dopants' and vacancies' sites aren't searched again in the reversed state, so it can differ in energy. Uniform reversal is a climbing elastic band on which the columns of atoms along c are held in step. The atoms are otherwise free. A barrier is its top over the starting state. That top wasn't tested for a second unstable direction, so a lower way may lie beside it. The polarisation is half the charge that a reversal moves along c, by Berry phases. Those phases, and the images' and the reversed state's energies, are at (¼, ¼, ¼). The steepest slope is the field along c at which the band's own path would run downhill throughout. Nothing is relaxed in a field, so it only estimates the intrinsic coercive field. Real films switch by nuclei and moving walls, at lower fields. The free path holds no atoms, and its barrier depends on the cell's size. It was searched with PET-MAD, on which its way between the saddles rests. The other methods have only the saddle that is highest in the main one.", "known_errors": ["The checks against measurements give mean differences, for r²SCAN+rVV10 unless another method is named. Our marks were set beforehand. A value's is in brackets, and changes between compositions or stresses have to be within 50% of their size, with 80% going the right way.", "The polarisation, against the remanent one of AlScN, AlBN, AlYN, AlGdN, GaScN and ZnMgO films: 7% off on 15 values (mark 10%); the changes are 37% off; 6 of 6 go the right way. This met our marks.", "The steepest slope of a uniform reversal's energy against its polarisation, in stress-free cells, against alloy films' coercive fields: 4.0 times as large on 9 values (mark 50%). This missed our marks. In clamped AlScN it's 6 times. Films switch by nuclei and moving walls.", "That slope's relative changes, against those of coercive fields: the changes are 39% off; 12 of 14 go the right way. This met our marks.", "Barriers have no measured values. Other dopants weren't checked, nor the effects of vacancies.", "VASP's r²SCAN+rVV10 differs by 1% on 6 barriers (of 228 meV per formula unit on average).", "In undoped crystals, on 24 barriers (of 409 meV per formula unit on average), the differences from the RPA are 3% for r²SCAN+rVV10, 4% for r²SCAN, 8% for PBEsol, 4% for LDA and 2% for HSE06.", "The free path is searched twice, the second time harder, and the lower sound one is kept. ", "Our DFT code warns that the Berry phases' mesh is coarse, but 2×2×4 k-points changed 7 polarisations by 0.2% at most.", "Another quasi-random arrangement of the dopants changed 12 uniform barriers by 4% on average, and 19 meV per formula unit at most."], "starting_state": {"r²SCAN+rVV10": {"a_A": 3.211, "c_A": 5.075, "c_over_a": 1.581, "mean_u": 0.381, "least_and_most_buckling_of_a_column_A": [0.51, 0.75], "volume_per_cation_site_A3": 22.66, "by_element": {"Ga": {"coordination": 3.9, "bond_A": 1.953, "bader_charge_e": 1.67}, "Zn": {"coordination": 3.8, "bond_A": 2.029, "bader_charge_e": 1.12}, "Si": {"coordination": 3.9, "bond_A": 1.785, "bader_charge_e": 3.13}, "N": {"coordination": 3.7, "bond_A": 1.917, "bader_charge_e": -1.82}}, "mean_stress_in_the_plane_GPa": 8.1}, "gap_eV": {"r²SCAN+rVV10": 1.68, "HSE06": 2.61}}, "uniform_reversal": {"by the layered hexagonal structure": {"motion": "Each buckled layer flattens, and buckles the other way.", "barrier_meV_per_formula_unit": {"r²SCAN+rVV10": 479.6, "r²SCAN": 480.2, "PBEsol": 449.0, "LDA": 466.8, "HSE06": 487.9}, "polarisation_uC_per_cm2": {"r²SCAN+rVV10": 129.7, "r²SCAN": 129.3, "PBEsol": 129.5, "LDA": 132.0}, "steepest_slope_as_a_field_there_and_back_MV_per_cm": {"r²SCAN+rVV10": [39.6, 40.0], "r²SCAN": [39.8, 40.2], "PBEsol": [37.7, 37.6], "LDA": [39.4, 39.4]}, "reversed_state's_energy_meV_per_formula_unit": {"r²SCAN+rVV10": 1.7, "r²SCAN": 1.5, "PBEsol": 1.4, "LDA": 1.5}, "r²SCAN+rVV10": {"anions'_mean_travel_against_the_cations_A": 1.208, "effective_charge_of_an_anion_over_that_travel_e": -3.04, "images": {"charge_switched_uC_per_cm2": [0.0, 5.5, 18.1, 39.0, 66.1, 97.3, 130.7, 163.1, 193.7, 220.6, 241.2, 253.9, 259.5], "energy_meV_per_formula_unit": [0.0, 15.0, 70.3, 182.0, 324.8, 438.1, 480.0, 440.1, 329.8, 187.6, 75.6, 17.9, 1.7], "largest_force_left_eV_per_A": 0.03}}, "top": {"r²SCAN+rVV10": {"a_A": 3.211, "c_A": 4.822, "c_over_a": 1.502, "mean_u": 0.5009, "least_and_most_buckling_of_a_column_A": [-0.02, 0.0], "volume_per_cation_site_A3": 21.53, "by_element": {"Ga": {"coordination": 3.3, "bond_A": 1.891, "bader_charge_e": 1.7}, "Zn": {"coordination": 3.3, "bond_A": 1.96, "bader_charge_e": 1.14}, "Si": {"coordination": 3.5, "bond_A": 1.757, "bader_charge_e": 3.13}, "N": {"coordination": 3.2, "bond_A": 1.862, "bader_charge_e": -1.84}}, "mean_stress_in_the_plane_GPa": -7.3}, "gap_eV": {"r²SCAN+rVV10": 1.83, "HSE06": 2.71}}}}, "lowest_free_path_found": {"search": "PET-MAD relaxed 10 paths, towards 1 reversed state. The one that was kept, by its r²SCAN+rVV10 top, began as the route by the layered hexagonal structure, taken by single columns. It has 15 high summits in PET-MAD, of which r²SCAN+rVV10 refined 1.", "barrier_meV_per_formula_unit": {"r²SCAN+rVV10": 99.3, "r²SCAN": 94.2, "PBEsol": 92.2, "LDA": 98.4, "HSE06": 92.4}, "r²SCAN+rVV10": {"barrier_eV_per_cell": 4.77, "barrier_over_the_lowest_uniform_one": 0.21, "columns_at_the_top": {"under a fifth of the way": 10, "on their way": 1, "over four fifths of the way": 13}}, "top": {"r²SCAN+rVV10": {"a_A": 3.211, "c_A": 5.154, "c_over_a": 1.605, "mean_u": 0.5179, "least_and_most_buckling_of_a_column_A": [-0.78, 0.74], "volume_per_cation_site_A3": 23.01, "by_element": {"Ga": {"coordination": 3.8, "bond_A": 1.946, "bader_charge_e": 1.67}, "Zn": {"coordination": 3.8, "bond_A": 2.025, "bader_charge_e": 1.12}, "Si": {"coordination": 3.9, "bond_A": 1.781, "bader_charge_e": 3.12}, "N": {"coordination": 3.6, "bond_A": 1.912, "bader_charge_e": -1.82}}, "mean_stress_in_the_plane_GPa": 6.6}, "gap_eV": {"r²SCAN+rVV10": 1.74, "HSE06": 2.69}}}, "changes": {"from": "GaN with Zn on 16.7% of the cation sites and Si on 16.7% of the cation sites, as a (0001) film at 0% biaxial strain", "the barrier to uniform reversal by the layered hexagonal structure, in meV per formula unit": {"r²SCAN+rVV10": -85.6, "r²SCAN": -77.0, "PBEsol": -83.8, "LDA": -90.7, "HSE06": -81.2, "methods_agree_on_the_sign": "yes"}, "the barrier on the lowest free path found, in meV per formula unit": {"r²SCAN+rVV10": -15.4, "r²SCAN": -14.7, "PBEsol": -15.2, "LDA": -16.0, "HSE06": -14.6, "methods_agree_on_the_sign": "yes"}, "the polarisation that reverses by the layered hexagonal structure, in μC/cm²": {"r²SCAN+rVV10": -7.5, "r²SCAN": -7.2, "PBEsol": -7.4, "LDA": -7.7, "methods_agree_on_the_sign": "yes"}}, "r²SCAN+rVV10_structure_at_the_top_by_the_layered_hexagonal_structure": {"cell_A": [[9.634, 0.0, 0.0], [0.0, 11.124, 0.0], [0.0, 0.0, 9.645]], "fractional_positions": {"Ga": "0.0053 0.9947 0.9747; 0.1722 0.2513 0.9845; 0.0010 0.1643 0.2179; 0.0021 0.9929 0.4649; 0.1697 0.2520 0.4560; 0.0018 0.1657 0.7215; 0.1557 0.4117 0.7203; 0.0038 0.6736 0.2200; 0.1741 0.9097 0.2184; 0.0079 0.5027 0.4463; 0.9897 0.6612 0.7196; 0.1659 0.9192 0.7234; 0.3398 0.1661 0.2289; 0.4955 0.4210 0.2211; 0.4935 0.2558 0.5020; 0.3292 0.4983 0.9328; 0.5001 0.7501 0.9614; 0.4999 0.9158 0.2117; 0.4972 0.7486 0.4795; 0.5033 0.9203 0.7302; 0.8351 0.2524 0.9723; 0.6611 0.1744 0.2189; 0.6654 0.0007 0.4638; 0.8347 0.2481 0.4661; 0.6682 0.1650 0.7222; 0.8359 0.4152 0.7136; 0.6660 0.4959 0.9628; 0.8277 0.9166 0.1960; 0.6637 0.5009 0.4753; 0.8309 0.7550 0.4620; 0.6735 0.6694 0.7259; 0.8313 0.9191 0.7426", "Zn": "0.1781 0.4202 0.2210; 0.3333 0.0028 0.9661; 0.3337 0.9960 0.4755; 0.3275 0.1604 0.7084; 0.5030 0.4181 0.7195; 0.3399 0.6701 0.7328; 0.6621 0.0102 0.9743; 0.8343 0.7450 0.9718", "Si": "0.0051 0.5012 0.9950; 0.1652 0.7431 0.9374; 0.1667 0.7449 0.5051; 0.4955 0.2533 0.9418; 0.3358 0.6644 0.2126; 0.3288 0.5045 0.5072; 0.8307 0.4197 0.2201; 0.6634 0.6609 0.2157", "N": "0.0032 0.9917 0.2169; 0.1678 0.2497 0.2208; 0.0016 0.1641 0.4568; 0.1768 0.4258 0.4759; 0.9990 0.0008 0.7237; 0.1615 0.2501 0.7206; 0.0022 0.1650 0.9835; 0.1558 0.4236 0.9660; 0.9879 0.5010 0.2054; 0.1833 0.7401 0.2218; 0.0123 0.6708 0.4665; 0.1628 0.8939 0.4794; 0.9943 0.4993 0.7375; 0.1574 0.7462 0.7223; 0.0189 0.6563 0.9739; 0.1613 0.8919 0.9633; 0.3314 0.9990 0.2161; 0.4998 0.2586 0.2069; 0.3358 0.1704 0.4592; 0.4840 0.4294 0.4716; 0.3342 0.9913 0.7263; 0.5014 0.2478 0.7386; 0.3458 0.1801 0.9797; 0.4949 0.4115 0.9694; 0.3392 0.5172 0.2339; 0.4956 0.7320 0.2210; 0.3181 0.6611 0.4771; 0.5033 0.9095 0.4519; 0.3240 0.4982 0.7065; 0.5109 0.7512 0.7235; 0.3206 0.6677 0.9681; 0.5023 0.9107 0.9905; 0.6685 0.0072 0.2335; 0.8322 0.2640 0.2147; 0.6625 0.1754 0.4762; 0.8371 0.4199 0.4388; 0.6682 0.0003 0.7052; 0.8353 0.2519 0.7240; 0.6562 0.1863 0.9660; 0.8456 0.4262 0.9961; 0.6754 0.5009 0.2208; 0.8227 0.7434 0.2275; 0.6639 0.6644 0.4343; 0.8339 0.9185 0.4681; 0.6752 0.5044 0.7179; 0.8338 0.7525 0.7072; 0.6600 0.6591 0.0077; 0.8341 0.9175 0.9709"}}, "run_times": ["one route's r²SCAN+rVV10 relaxations and elastic bands in our DFT code, with starts and steps from PET-MAD (96 atoms): 591 s on 8 vCPUs (AMD EPYC 9755).", "a search for paths with PET-MAD, and its r²SCAN+rVV10 saddles in our DFT code, 2 runs (96 atoms): 2,605 to 4,597 s each on 16 vCPUs (Intel Xeon 6975P-C).", "r²SCAN+rVV10 single points in our DFT code, with a search for lower electronic states and Bader charges (96 atoms): 541 s on 8 vCPUs (AMD EPYC 9755).", "the phases, bands and saddle relaxed again in r²SCAN, in our DFT code, with steps from PET-MAD (96 atoms): 562 s on 8 vCPUs (AMD EPYC 9755).", "r²SCAN single points in our DFT code, with a search for lower electronic states (96 atoms): 100 s on 8 vCPUs (AMD EPYC 9755).", "the phases, bands and saddle relaxed again in PBEsol, in our DFT code, with steps from PET-MAD (96 atoms): 1,023 s on 8 vCPUs (AMD EPYC 9755).", "PBEsol single points in our DFT code, with a search for lower electronic states (96 atoms): 81 s on 8 vCPUs (AMD EPYC 9755).", "the phases, bands and saddle relaxed again in LDA, in our DFT code, with steps from PET-MAD (96 atoms): 869 s on 8 vCPUs (AMD EPYC 9755).", "LDA single points in our DFT code, with a search for lower electronic states (96 atoms): 57 s on 8 vCPUs (AMD EPYC 9755).", "HSE06 single points in our DFT code, with a search for lower electronic states (96 atoms): 34 s on one H100.", "r²SCAN+rVV10 single points in our DFT code, with a search for lower electronic states and Berry phases (96 atoms): 283 s on 8 vCPUs (AMD EPYC 9755).", "r²SCAN single points in our DFT code, with a search for lower electronic states and Berry phases (96 atoms): 214 s on 8 vCPUs (AMD EPYC 9755).", "PBEsol single points in our DFT code, with a search for lower electronic states and Berry phases (96 atoms): 147 s on 8 vCPUs (AMD EPYC 9755).", "LDA single points in our DFT code, with a search for lower electronic states and Berry phases (96 atoms): 177 s on 8 vCPUs (AMD EPYC 9755)."]}